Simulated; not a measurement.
{"formula": "TiPd4Au5", "space_group": "P-1", "property": "Mössbauer parameters", "of": {"nucleus": "197Au"}, "method": {"name": "r²SCAN", "program": "dft", "known_error": "Those of linear gold(I) were 11 to 38% too small, and those of square-planar gold(III) up to 1.9 mm/s off, most of all where the measured one is near zero."}, "notes": ["Spin–orbit coupling is left out, which can move the gradients at and beside Au. In our tests it moved some heavy elements' by next to nothing, and Bi's in Bi₂Se₃ by over half."], "values": {"sites": {"Au1": {"isomer_shift_mm_per_s": null, "quadrupole_splitting_mm_per_s": 1.41, "Vzz_1e21_V_per_m2": 12.6, "asymmetry": 0.58, "Vzz_axis": "towards a neighbouring Ti"}, "Au2": {"isomer_shift_mm_per_s": null, "quadrupole_splitting_mm_per_s": 0.66, "Vzz_1e21_V_per_m2": 5.7, "asymmetry": 0.75, "Vzz_axis": "along its bonds to Au and Ti"}, "Au3": {"isomer_shift_mm_per_s": null, "quadrupole_splitting_mm_per_s": 0.91, "Vzz_1e21_V_per_m2": 8.01, "asymmetry": 0.69, "Vzz_axis": "at 74° to its shortest bond (to Pd)"}}}, "structure": {"cell": {"a": 4.878, "b": 5.712, "c": 6.318, "alpha": 76.24, "beta": 75.33, "gamma": 75.19}, "sites": [["Ti", "1a", 0, 0, 0], ["Pd", "2i", 0.1956, 0.2876, 0.6129], ["Pd", "2i", 0.3918, 0.0986, 0.1958], ["Au", "1c", 0, 0.5, 0], ["Au", "2i", 0.2052, 0.801, 0.6034], ["Au", "2i", 0.3916, 0.6075, 0.2001]], "relaxed_in": "r²SCAN", "starting_structure": "a calculated one from the Alexandria database"}, "ground_state": {"method": "r²SCAN", "program": "dft", "energy_above_hull_meV_per_atom": 36, "magnetic_order": "none"}, "notes_on_the_results": {"notes": ["The parameters are for atoms at rest. Velocities are for the γ ray of 77.3 keV. The splitting has the sign of eQVzz, for the ground level's tabulated quadrupole moment Q of +547 mb (Stone, IAEA, INDC(NDS)-0833, 2021). A site's number counts its element's sites in the structure's order.", "At Au1 the isomer shift comes out as +1.24 mm/s.", "At Au2 the isomer shift comes out as +1.32 mm/s.", "At Au3 the isomer shift comes out as +1.07 mm/s.", "By Löwdin's projections in the DFT code, Au1's d orbitals hold 9.68 electrons, and dxy + dx²−y² − (dxz + dyz)/2 − dz² is +0.07, with z along the axis of Vzz; Au2's d orbitals hold 9.71 electrons, and dxy + dx²−y² − (dxz + dyz)/2 − dz² is +0.05, with z along the axis of Vzz; Au3's d orbitals hold 9.72 electrons, and dxy + dx²−y² − (dxz + dyz)/2 − dz² is +0.04, with z along the axis of Vzz. These counts move charge from anions to cations, so they compare only between sites with like neighbours, and to about 0.03 electron. A positive imbalance makes Vzz more positive, but uneven p orbitals, which aren't counted, often outweigh it.", "The isomer shift is against a source in Pt, from the density at the nucleus by a straight line that is fitted to the measured shifts of 12 sites. It misses those by nearly a fifth of their range, so the shift isn't given as a value."]}, "run_times": {"this_property": ["r²SCAN single point with electric field gradients (10 atoms, 2,431 k-points): 2.5 min on 16 vCPUs (Intel Xeon).", "r²SCAN single point with electric field gradients on a coarser k-mesh as a check (10 atoms, 1,170 k-points): 73 s on 16 vCPUs (Intel Xeon).", "r²SCAN single point (10 atoms, 560 k-points): 40 s on 16 vCPUs (AMD EPYC).", "Together these used 70 vCPU-minutes."]}}